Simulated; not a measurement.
{"formula": "Pd4S", "space_group": "P-42_1c", "property": "phonon-limited electrical resistivity", "method": {"name": "Harmonic phonons and their coupling to the electrons by linear response in r²SCAN, without spin–orbit coupling, and then the Boltzmann equation, whose result our own script scales to the converged plasma energy", "program": "dft", "known_error": "In our tests it gave 0.35 to 1.6 times the measured resistivities of 37 compounds, and typically 0.85 times."}, "notes": ["The mesh of phonons stands for a supercell 15 Å wide. The electrons' smearing of 0.4 eV, with which the phonons were calculated, can hide a weak charge-density wave. For the sums over the Fermi surface, the phonons and their coupling were interpolated onto a much denser mesh.", "The resistivity that is given without an axis is the inverse of the conductivity's mean over directions, the mean free path is a mean too, and the plasma energy a root mean square.", "In our tests on 20 superconductors, λ in r²SCAN was typically 1.5 times the value inferred from experiment."], "structure": {"cell": {"a": 5.15, "c": 5.617}, "sites": [["Pd", "8e", 0.1488, 0.2676, 0.3421], ["S", "2a", 0, 0, 0]], "relaxed_in": "r²SCAN", "starting_structure": "a calculated one from the Materials Project"}, "values": {"resistivity_300K_microohm_cm": 58, "resistivity_by_axis_300K_microohm_cm": {"a": 48, "c": 100}, "resistivity_rise_300K_percent_per_K": 0.36, "resistivity_77K_microohm_cm": 10, "resistivity_of_8nm_wire_along_best_of_three_axes_300K_microohm_cm": 64, "current_weighted_mean_free_path_300K_nm": 3.8, "drude_lifetime_300K_fs": 12, "electronic_thermal_conductivity_by_wiedemann_franz_300K_W_per_m_K": 13, "plasma_energy_eV": 2.7, "plasma_energy_by_axis_eV": {"a": 2.9, "c": 2.1}, "root_mean_square_fermi_speed_1e6_m_per_s": 0.29, "states_of_both_spins_at_fermi_level_per_eV_per_atom": 0.48, "electron_phonon_coupling_lambda": 0.36, "transport_electron_phonon_coupling": 0.36, "phonon_energy_below_which_half_of_the_transport_coupling_lies_meV": 13, "phonon_energy_below_which_half_of_the_resistivity_at_77K_lies_meV": 11}, "ground_state": {"method": "r²SCAN", "program": "dft", "energy_above_hull_meV_per_atom": 0, "magnetic_order": "none"}, "notes_on_the_results": {"notes": ["In μΩ cm, the resistivity is 1207 times the transport coupling, λ_tr, over the square of the plasma energy in eV, times 0.96 for how fully 300 K excites the phonons, and times 0.99 for the rest: the current favours the states that scatter least, and the bands change within kT of the Fermi level. The rise with temperature and the value at 77 K are by Ziman's formula, which at 77 K lay 10 to 80% above the full Boltzmann equation in our tests.", "The wire is a square one along a, the best of three directions at right angles, whose walls scatter every electron diffusely. Wires in other directions may differ: in our two tests on cubic metals, they gave up to 7% more in NiAl, and about twice as much in ReO₃.", "The mean free path isn't scaled to the converged plasma energy, and its convergence with the mesh for the Fermi surface wasn't checked. With an eighth of the points on the mesh for the Fermi surface, the resistivity comes out within 1%, and the wire's differs by 1%. The density of states on the mesh for the Fermi surface is 3% below the converged one, so λ is probably about as much too low. The figure that is given for the states at the Fermi level is the converged one, and not the mesh's. There were 2 runs, in which the phonons' mesh, the k-points and the Fermi surface's mesh stood for supercells of the following widths. At 11, 34 and 90 Å, some phonons came out imaginary between the calculated wavevectors, and λ was 0.37. The run at 15, 31 and 93 Å gave this result. Since another run had very soft or imaginary phonons, the crystal may be nearly unstable, and the result is rougher than usual. At q = (0, 0, 0.5), q = (0.5, 0, 0.5) and q = (0.5, 0.5, 0.5) in the reciprocal axes of the cell that is given, where a distortion would double the primitive cell, the phonons are merely interpolated, so an instability there could be missed."]}, "run_times": {"this_property": ["r²SCAN single point, 2 runs (10 atoms): 7 s (64 k-points) and 24 s (588 k-points) on 4 vCPUs (AMD EPYC).", "r²SCAN relaxation (10 atoms, 250 k-points, 2 steps): 18 s on 4 vCPUs (AMD EPYC).", "r²SCAN DFPT electron–phonon coupling with its ground state, Boltzmann resistivity and Eliashberg equations, 2 runs (10 atoms): 83 min (216 k-points, 8-point q-mesh, 4,096-point fine k- and q-mesh) and 5.2 h (6×6×6 k-mesh, 3×3×3 q-mesh, 18×18×18 fine k- and q-mesh) on 60 vCPUs (Intel Xeon).", "Together these used 398 vCPU-hours."]}}